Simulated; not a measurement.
{"formula": "Cu6AuZn5", "space_group": "Immm", "property": "relaxed structure and formation energy", "method": {"name": "r²SCAN", "program": "dft", "known_error": "On alloys and other crystals with few anions or none in our tests, it missed measured formation enthalpies by 0.05 eV per atom and volumes by 1.5% on average. Its competing phases and elements may have used any of our builds. Put on one zero, their energies agreed within 0.13 meV per atom in nine of ten, but about one magnetic run in fifty ended in another state."}, "notes": ["A learned potential took the relaxation's first steps, and DFT finished it. No distortion of lower symmetry was looked for, except any that an order of spins or orbitals brings, so the crystal may be unstable against one.", "The values with spin–orbit coupling rest on a further run, with no atom moved. All the others leave it out.", "The hull is built from a list of measured and predicted phases of these elements, in the same method. Most of those were relaxed by a learned potential and then loosely by DFT, which in a few left the potential's cell as it was.", "In our tests the cohesive energies of 22 transition metals missed by 0.4 eV per atom on average, and a compound carries its elements' errors in proportion.", "The states at the Fermi level are averaged over about 0.1 eV.", "A label such as Cu1 counts that element's sites, in the structure's order.", "The formation energy is relative to fcc Cu, fcc Au and hcp Zn.", "Our list of phases has no other structure of this formula, so none was compared."], "structure": {"cell": {"a": 3.949, "b": 6.564, "c": 11.859}, "sites": [["Cu", "4g", 0, 0.2716, 0], ["Cu", "8l", 0, 0.2382, 0.3296], ["Au", "2b", 0, 0.5, 0.5], ["Zn", "2c", 0.5, 0.5, 0], ["Zn", "4i", 0, 0, 0.1618], ["Zn", "4j", 0.5, 0, 0.3276]], "relaxed_in": "r²SCAN", "before_relaxation": {"source": "a calculated one from the Alexandria database", "space_group": "Immm", "cell": {"a": 3.852, "b": 7.173, "c": 11.662}, "sites": [["Cu", "4g", 0, 0.2644, 0], ["Cu", "8l", 0, 0.2425, 0.3303], ["Au", "2b", 0, 0.5, 0.5], ["Zn", "2c", 0.5, 0.5, 0], ["Zn", "4i", 0, 0, 0.1652], ["Zn", "4j", 0.5, 0, 0.3301]]}}, "values": {"formation_energy_eV_per_atom": -0.106, "energy_above_hull_meV_per_atom": 13, "cohesive_energy_eV_per_atom": 2.95, "band_gap_eV": 0.0, "states_at_fermi_level_per_eV_per_atom": 0.26, "unenhanced_sommerfeld_coefficient_mJ_per_K2_per_mol_of_atoms": 0.6, "density_g_per_cm3": 9.78, "volume_Å3_per_atom": 12.81, "magnetic_order": "none", "formation_energy_with_spin_orbit_eV_per_atom": -0.11, "band_gap_with_spin_orbit_eV": 0.0, "states_at_fermi_level_with_spin_orbit_per_eV_per_atom": 0.26, "dimensions_of_bonding": 3, "is_polar": false, "nearest_neighbours_Å": {"Cu–Zn": 2.48, "Cu–Au": 2.65}, "neighbours": {"Cu1": "6 Zn (2 at 2.48, 2 at 2.54 and 2 at 2.62 Å), 2 Au at 2.66 Å and 4 Cu at 2.83 Å", "Cu2": "7 Zn at 2.52 to 2.62 Å, 1 Au at 2.65 Å and 4 Cu (2 at 2.74 and 2 at 2.83 Å)", "Au": "8 Cu (4 at 2.65 and 4 at 2.66 Å) and 4 Zn at 2.75 Å [cuboctahedron]", "Zn1": "8 Cu (4 at 2.48 and 4 at 2.55 Å) and 4 Zn at 2.84 Å [distorted cuboctahedron]", "Zn2": "8 Cu (2 at 2.53 and 6 at 2.62 Å), 2 Au at 2.75 Å and 2 Zn at 2.79 Å [cuboctahedron]", "Zn3": "8 Cu (4 at 2.52 and 4 at 2.54 Å) and 4 Zn (2 at 2.79 and 2 at 2.84 Å) [distorted cuboctahedron]"}, "shortest_distances_of_other_pairs_Å": {"Au–Au": 3.95}, "lowest_mixture_of_other_formulas": [{"formula": "Cu3Zn", "space_group": "Pm-3m", "share_of_atoms": 0.439, "formation_energy_eV_per_atom": -0.076, "structure_is_by_analogy": true}, {"formula": "CuAuZn2", "space_group": "I-4m2", "share_of_atoms": 0.333, "formation_energy_eV_per_atom": -0.172, "structure_is_from": "Alexandria"}, {"formula": "Cu5Zn8", "space_group": "I-43m", "share_of_atoms": 0.228, "formation_energy_eV_per_atom": -0.126, "structure_is_from": "the Materials Project"}], "energy_above_that_mixture_meV_per_atom": 13}, "notes_on_the_results": {"notes": ["The CuAuZn₂ in the mixture lies 15 meV per atom below a measured form, which is in space group Fm-3m (COD 1510118).", "No lower state came from starting with parallel spins."]}, "run_times": {"relaxation_and_ground_state": ["The learned potential PET-MAD, first guess at the structure, which DFT may not use (12 atoms): 12 s on 4 vCPUs (AMD EPYC).", "r²SCAN single point, 5 runs (12 atoms): from 11 s (225 k-points, light settings) to 25 s (540 k-points) on 4 vCPUs, summing to 90 s.", "r²SCAN relaxation, 2 runs (12 atoms): 26 s (288 k-points, 11 steps) and 44 s (540 k-points, 12 steps) on 16 vCPUs (AMD EPYC).", "r²SCAN single point with band energies (12 atoms, 300 k-points, bands at 249 k-points): 14 s on 16 vCPUs (AMD EPYC).", "r²SCAN single point with density of states (12 atoms, 135 k-points, 1,080-point k-mesh for the density of states): 11 s on 16 vCPUs (AMD EPYC).", "r²SCAN+SOC single point with density of states (12 atoms, 135 k-points, 1,080-point k-mesh for the density of states): 36 s on 16 vCPUs (AMD EPYC).", "Together these used 42 vCPU-minutes."]}}